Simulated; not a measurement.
{"material": "amorphous Sb₃₆Ge₂₈Se₃₆", "nominal_atomic_percent": {"Ge": 28.0, "Sb": 36.0, "Se": 36.0}, "how_its_cells_were_made": "A learned potential (a NEP) cooled 6 melts of about 100 atoms (starting temperature 1200 K) at 0.7 K/ps, under 0.3 GPa, and another, PET-MAD, annealed them. VASP, in r²SCAN+rVV10 without spin, then relaxed each glass's atoms and volume at 0 K. The melts were cooled under a load, which was chosen to bring six trial glasses near their measured densities. So fast a quench leaves more disorder than a real glass has, and the composition may really crystallise or unmix.", "cell": "Number 6 of 6. One cell's values scatter about the glass's.", "atoms_in_the_cell": {"Ge": 28, "Sb": 36, "Se": 36}, "structure": {"method": "A learned potential's quench, last relaxed in r²SCAN+rVV10 by our DFT code.", "cubic_cell_side_angstrom": 14.243, "positions_angstrom": {"Ge": [[6.25, 4.31, 6.27], [13.23, 8.79, 2.83], [0.99, 4.35, 5.07], [10.95, 1.8, 13.12], [8.54, 2.28, 13.78], [2.4, 7.7, 0.38], [2.98, 5.33, 13.9], [6.92, 11.6, 5.01], [0.73, 7.23, 2.14], [7.38, 13.17, 8.22], [9.23, 2.65, 7.91], [2.22, 12.63, 11.52], [2.36, 11.29, 13.62], [5.88, 3.11, 8.43], [9.56, 12.68, 0.59], [6.47, 7.87, 5.21], [11.96, 2.5, 4.83], [14.01, 9.52, 5.02], [5.07, 12.5, 2.4], [4.12, 9.06, 1.53], [0.76, 1.79, 13.23], [12.48, 0.4, 1.69], [8.08, 0.39, 1.14], [10.61, 2.01, 2.79], [12.93, 10.63, 1.24], [1.98, 6.42, 4.15], [2.71, 1.32, 9.02], [4.14, 5.58, 3.25]], "Sb": [[12.05, 9.27, 6.77], [2.0, 8.36, 6.01], [8.29, 8.67, 8.71], [6.04, 7.59, 12.82], [0.7, 12.52, 7.92], [0.59, 6.69, 7.99], [11.71, 9.04, 13.69], [3.4, 1.27, 6.46], [5.01, 11.76, 8.71], [6.03, 7.4, 2.48], [0.46, 12.72, 0.7], [4.05, 8.67, 8.81], [12.64, 4.18, 10.25], [8.61, 6.38, 13.4], [9.22, 13.63, 10.13], [4.26, 14.0, 10.53], [13.5, 6.74, 13.11], [6.13, 7.03, 9.88], [12.63, 10.62, 11.41], [9.37, 8.44, 1.02], [3.37, 12.71, 6.16], [8.86, 7.32, 6.2], [10.98, 7.37, 3.19], [2.06, 12.5, 3.27], [10.48, 11.16, 9.6], [9.97, 9.57, 4.8], [7.21, 12.73, 12.02], [12.1, 12.07, 7.39], [14.19, 14.02, 11.62], [1.89, 2.0, 4.1], [3.72, 3.6, 9.98], [0.13, 0.9, 9.03], [4.58, 2.14, 12.31], [7.85, 4.36, 1.1], [10.29, 7.29, 10.36], [7.29, 1.86, 11.41]], "Se": [[10.91, 5.41, 8.69], [13.64, 5.52, 1.16], [11.41, 1.73, 6.96], [5.14, 3.61, 4.24], [10.3, 4.28, 1.97], [2.66, 9.94, 3.24], [5.6, 9.95, 6.18], [14.06, 11.88, 4.64], [5.77, 0.1, 0.92], [5.61, 13.57, 4.72], [11.32, 1.96, 10.75], [6.3, 10.66, 10.81], [6.99, 1.19, 7.31], [1.5, 4.0, 12.36], [2.18, 7.24, 9.97], [12.78, 8.34, 10.14], [1.42, 10.97, 9.94], [11.62, 5.09, 12.44], [1.6, 9.11, 12.87], [8.59, 4.04, 5.91], [10.96, 11.76, 2.3], [11.13, 13.62, 13.24], [5.19, 5.07, 13.02], [2.19, 0.84, 0.55], [5.21, 6.45, 6.7], [4.68, 10.8, 14.24], [12.88, 4.71, 4.8], [3.16, 4.04, 1.64], [7.57, 4.05, 9.99], [8.48, 11.0, 13.51], [1.63, 4.36, 7.36], [8.48, 1.11, 3.37], [8.74, 12.31, 6.39], [7.11, 11.01, 2.73], [12.93, 2.47, 0.21], [13.71, 0.97, 4.03]]}}, "density": {"method": "The volume that VASP's r²SCAN+rVV10 gave after the learned potential's quench.", "known_error": "It was about 4% under the measured density in 32 chalcogenide glasses and films.", "g_per_cm3": 5.32}, "thermal_conductivity": {"method": "Calculated by the harmonic theory of Allen and Feldman, in r²SCAN+rVV10 without spin, by our plane-wave PAW DFT code. That relaxed the cell's atoms again at its volume, to 0.003 eV/Å, and found its force constants by perturbation theory, at 300 eV and Γ. They were interpolated to 4×4×4 wavevectors. The long-ranged forces of the Born charges are left out in this cell, where the filled and empty levels at that k-point, which may be a defect's, lie within 0.5 eV, and the levels there are smeared by 0.05 eV. A mode's diffusivity sums its couplings to the others by the heat flux, and we gave that sum's delta function a Gaussian's standard deviation of 0.36 meV, which is four spacings of the lower half of the modes. The modes have Bose–Einstein statistics, and the structure is frozen at every temperature. Anharmonicity, the long free paths of sound waves, any electrons' heat and a film's interfaces are left out.", "known_error": "It usually reads low, and it failed its check on changes. For about 35 chalcogenide glasses and films at room temperature, it gave a median of about 0.75 of the measured value, and 0.6 to 1.15 for eight in ten. Most bulk selenides read about 0.7, as did Ge₂Sb₂Te₅, the best-measured film, while one laboratory's films and two Te-rich glasses mostly read high. It followed the changes among bulk Ge–Ga–Se glasses, but among like tellurides it did worse than assuming none. Other temperatures are unchecked, and many such glasses soften or crystallise below 600 K.", "at_300_k_w_per_m_k": 0.173, "along_x_y_and_z_at_300_k_w_per_m_k": [0.159, 0.179, 0.183], "by_temperature_w_per_m_k": {"100 K": 0.16, "150 K": 0.168, "200 K": 0.171, "250 K": 0.172, "300 K": 0.173, "400 K": 0.174, "500 K": 0.175, "600 K": 0.175}}, "run_times": ["r²SCAN+rVV10 relaxation, perturbation theory and Allen–Feldman sums in our DFT code (100 atoms): 859 s on 16 vCPUs (AMD EPYC)."]}